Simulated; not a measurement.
{"formula": "LaMgZn2", "space_group": "Fm-3m", "property": "optical response and colour of a metal", "method": {"name": "r²SCAN", "program": "dft", "known_error": "In our tests on 21 metals, its reflectance near 633 nm missed the measured one by 4 percentage points in the median, but by 19 to 28 in copper, TiN and AuAl₂, and in an earlier test by 38 in VN."}, "notes": ["The spectrum is that of independent particles, without local fields or spin–orbit coupling. The free electrons' damping isn't calculated, but taken as 0.1 eV. The transitions between bands are smeared by 0.1 eV, and their lifetimes, which would smooth peaks and dips, are left out.", "A reflectance is a flat surface's at normal incidence, and the colour is that of its mirror reflection in daylight. They and ε are means over polarisations. The film is free-standing and has that mean ε, and the sunlight is AM1.5G. The sphere is far smaller than the wavelength, and a value for a range is a mean over photon energy. The dip is the lowest clear local minimum from 390 to 750 nm, and its place is only rough.", "r²SCAN misplaces the f levels of La, so the transitions from or to them are unreliable.", "The lowest plasmon is taken as the first energy at which ε₁ rises through zero with an ε₂ under 2, or under 5 if that zero is sharp. The strongest peak of energy loss can lie far higher. Over 8 eV ε₁ often grazes zero, so the plasmon can be many eV wide, and another zero could have counted. Its energy hasn't been tested against measurement."], "values": {"unscreened_plasma_energy_of_free_electrons_eV": 5.06, "lowest_plasmon_eV": 12.37, "interband_onset_eV": 0.44, "reflectance_percent": {"450 nm": 58, "550 nm": 58, "633 nm": 67, "650 nm": 68}, "permittivity_at_633_nm": {"ε1": -12, "ε2": 22}, "dip_in_reflectance": {"wavelength_nm": 510, "reflectance_percent": 53}, "interband_ε2": {"0.5 eV": 1.7, "0.75 eV": 9.2, "1 eV": 21, "1.25 eV": 29, "1.5 eV": 36, "2 eV": 20, "3 eV": 12, "5 eV": 5.6}, "plasmonic_quality_−ε1/ε2_at_633_nm": 0.54, "colour_CIELAB": {"L*": 81, "a*": 8, "b*": 1, "C*": 8}, "sunlight_absorbed_by_an_opaque_piece_percent": 39, "daylight_through_a_10_nm_film_percent": 26, "absorption_of_a_small_sphere_in_water_um2_per_um3": {"400 to 700 nm": 15, "700 to 1350 nm": 4.0}, "mean_interband_ε2_from_800_to_2500_nm": 20}, "structure": {"cell": {"a": 7.062}, "sites": [["La", "4a", 0, 0, 0], ["Mg", "4b", 0.5, 0.5, 0.5], ["Zn", "8c", 0.25, 0.25, 0.25]], "relaxed_in": "r²SCAN", "starting_structure": "a calculated one from the Alexandria database"}, "ground_state": {"method": "r²SCAN", "program": "dft", "energy_above_hull_meV_per_atom": 0, "magnetic_order": "none"}, "notes_on_the_results": {"notes": ["The mean ε₁ first rises through zero at 0.83 eV, but with an ε₂ of 17 that is too damped to count as a plasmon. The lowest zero that is sharp, or has little loss, is the plasmon at 12.37 eV.", "Up to 8 eV, the mean ε₂ of the transitions between bands has local peaks of 38 at 1.6 eV, 8.8 at 4.5 eV and 6.1 at 6.6 eV. It first reaches 1 at 0.44 eV. A clear window, in which it stays under 1 just above the plasmon, is looked for only where the plasmon lies under 5 eV.", "Between 0.5 and 5 eV, a small sphere of it in water absorbs with its most prominent peak at 3.89 eV, where its cross-section for each volume is 98 μm² per μm³ and ε is −3.1 + 4.2i. The sphere's plasmon needs ε₁ near −3.5 and a small ε₂."]}, "run_times": {"this_property": ["r²SCAN single point with independent-particle optics (4 atoms, 9×9×9 k-mesh, 38 empty bands, k·p interpolation between the k-points): 89 s on 4 vCPUs (AMD EPYC)."]}}